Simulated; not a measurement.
{"stack_from_the_bottom_up": "Cu(111) | about 15 Å of melt-quenched TiN | Cu(111)", "subject": "The electrical resistance and the adhesion of a thin melt-quenched film between two conductors, as at the floor of a via in a chip's wiring.", "series": ["Conductors on both sides of about 15 Å of melt-quenched TiN (what changes is the conductor)", "Films of melt-quenched TiN between two crystals of Cu(111) (what changes is the film's thickness)"], "method": {"structure": "Plane-wave PAW r²SCAN in our DFT code, at 0 K, with a smooth cutoff centred on 510 eV and no spin–orbit coupling. The slab has 246 atoms and 78 Å², with vacuum beyond it and a dipole correction. Its crystals share one plane lattice, at which each bulk was relaxed along the normal. Each lead's outer planes keep that bulk's spacing, and the upper ones move as one block. The rest was relaxed with 10 k-points in the plane and 0.2 eV of Gaussian smearing, without spin.", "search": "The film's atoms were placed at random and heated to 4750 K between frozen leads, at a chosen density, on the learned potential PET-MAD-XS. It was cooled at once or within up to 7 ps (with every mass set to 40 u), and then briefly warmed to 700 K with the leads and its thickness free. Of 45 such quenches, PET-MAD picked the lowest that kept both leads whole and were nowhere much ordered, or else the least ordered. r²SCAN relaxed 3, which can order one further, and its lowest is given. So they're small samples of a very fast quench, chosen against order, and neither the film's lowest form nor a deposited film.", "resistance": "Landauer transmission at zero bias between two semi-infinite perfect crystals, from plane-wave PAW DFT in our DFT code, in r²SCAN, PBEsol and LAK (the meta-GGA of Lebeda, Aschebrock and Kümmel), all on one structure. The junction's potential comes from a slab of 386 atoms, with about 15 Å or more of each crystal, k-points that span 38 Å or more, a Gaussian smearing of 0.1 eV and no search for lower electronic states. Each crystal's potential comes from a bulk run of its own. The plane waves fade out smoothly around 510 eV in r²SCAN, 480 eV in PBEsol and 570 eV in LAK. The conductance per area, G, is averaged over the electrons' energies at 300 K, with the atoms at rest, and is summed over 74 inequivalent k-points in r²SCAN, on a fixed mesh of 12×12. With G₁ and G₂ the perfect crystals' ballistic conductances, the specific resistance is 1/G − (1/G₁ + 1/G₂)/2, a formula that takes the arriving electrons' directions to be randomised. 1 fΩ m² is 10⁻¹⁵ Ω m².", "adhesion": "The stack is parted at the weakest rigid cut that was found, which may run through the film, along one of its faces or just inside a lead. The rigid work of separation leaves each half's atoms as they were. The potentials ranked 86 partings, and r²SCAN their best 3. The relaxed work is the same cut's, and is lowered by any energy that the quenched film frees by rearranging, so that cut or another may relax to much less. The whole film is also parted rigidly from each lead, which strips off any of its light atoms that have bonded to that lead, and can leave one with no neighbour. Each half keeps the stack's plane lattice, and for the relaxed work was shaken and relaxed by r²SCAN, with no search for reconstructions. The energies are single points with 22 k-points and 0.15 eV of smearing, extrapolated to none, each with a search for lower electronic states, which tries other magnetic orders in r²SCAN only. PBEsol and RPBE use r²SCAN's structures, scaled evenly to their own mean volume of the two leads."}, "checks_and_errors": {"resistance": "This method missed its lab check. On sharp joins of 27 pairs of elemental metals, the main method differed from the resistances measured in cold, mostly sputtered multilayers by a factor of 1.8 on average, with 16 too high, and several off by over threefold. A magnet counted by a quarter of the sum of its two spins' resistances. Without the 4 pairs that mix most in those samples the mean factor was 1.6. Where two pairs' measurements differ by over 75%, it ordered them rightly 83% of the time. Through a layer of h-BN it was many orders of magnitude under the one measurement, whose transferred sheet may not have been in clean contact. We found no usable measurement for a conducting liner, a residue or a compound's join. As a second code, SIESTA with TBtrans repeated 88 of our smaller junctions in PBEsol, on the same structures and by the same formula. Of those, 53 had a liner or residue, and 81 were drawn at random. It gave no result on 2 more. It hadn't finished 2 more. Our DFT code's whole resistance differed from SIESTA's by a median 1.9%, and by at most 17%.", "adhesion": "Works of adhesion missed our lab check, on 12 similar pairs, nearly all with Cu. Clean cells at 0 K differed from the measurements, most of which were made hot, by 99% of their size on average (10 too high).", "our_tests_of_these_stacks": "In 12 stacks without a quenched film, longer leads with refined k-points moved the resistance by under 4%, but by 9% through graphene, and in eight denser k-points moved the work by under 1%. The other samples show how much the arrangement matters. No wider repeat or slower quench was tried.", "limits": "Each sample is one small periodic patch, whose atoms are at rest. Semilocal functionals can make an oxide or a nitride conduct too well."}, "layers_in_r²SCAN": {"lower Cu": {"crystal": "fcc", "surface_cells": 14, "principal_strains_in_the_plane_percent": [0.0, 0.0], "strain_along_the_normal_percent": 0.0}, "TiN": {"atoms": {"Ti": 53, "N": 53}, "atoms_per_nm2": 136.8, "range_of_their_heights_A": 14.34}, "upper Cu": {"crystal": "fcc", "surface_cells": 14, "principal_strains_in_the_plane_percent": [0.0, 0.0], "strain_along_the_normal_percent": 0.0, "least_angle_between_its_closest_rows_and_those_of_the_crystal_below_deg": 0, "orientation": "the lower lead's, turned by 180° about the normal"}}, "resistance": {"by_method": {"r²SCAN": {"specific_resistance_fOhm_m2": 4.85, "conductance_per_fOhm_m2": 0.1741, "perfect_crystal's_ballistic_conductance_per_fOhm_m2": 1.12, "percent_of_channels_reflected": 84.4, "change_in_the_resistance_on_every_other_k_point_percent": 0.3}, "PBEsol": {"specific_resistance_fOhm_m2": 4.56, "conductance_per_fOhm_m2": 0.1831, "perfect_crystal's_ballistic_conductance_per_fOhm_m2": 1.11, "percent_of_channels_reflected": 83.6, "change_in_the_resistance_on_every_other_k_point_percent": 0.8}, "LAK": {"specific_resistance_fOhm_m2": 5.03, "conductance_per_fOhm_m2": 0.1688, "perfect_crystal's_ballistic_conductance_per_fOhm_m2": 1.12, "percent_of_channels_reflected": 84.9, "change_in_the_resistance_on_every_other_k_point_percent": 0.2}}, "range_across_methods_as_percent_of_their_mean": 9.6, "what_it_adds_to_a_via_of_10_by_10_nm_in_r²SCAN_ohm": 48.5}, "adhesion": {"the weakest cut": {"rigid_work_of_separation_J_m2": {"r²SCAN": 2.39, "PBEsol": 2.61, "RPBE": 1.78}, "relaxed_work_of_separation_J_m2": {"r²SCAN": 1.93, "PBEsol": 2.11, "RPBE": 1.28}, "where": "The cut parts the whole film cleanly from the lower lead.", "work_functions_of_the_relaxed_faces_in_r²SCAN_eV": {"lower half": 4.85, "upper half": 3.69}}, "lower Cu | TiN": {"rigid_work_of_parting_the_whole_film_from_that_lead_J_m2": {"r²SCAN": 2.39, "PBEsol": 2.61, "RPBE": 1.78}}, "TiN | upper Cu": {"rigid_work_of_parting_the_whole_film_from_that_lead_J_m2": {"r²SCAN": 2.54, "PBEsol": 2.73, "RPBE": 1.91}}}, "other_samples": [{"upper_lead's_orientation": "turned by 180° about the normal from the given form's", "r²SCAN_energy_over_the_given_form_J_m2": 1.323, "r²SCAN_specific_resistance_fOhm_m2": 5.43, "r²SCAN_rigid_work_of_separation_J_m2": 2.04, "r²SCAN_relaxed_work_of_separation_J_m2": 1.47, "notes": ["The film is disordered, apart from any layering.", "The cut parts the whole film cleanly from the upper lead.", "As the halves relaxed, 1 of the film's 106 atoms moved by over 0.5 Å, and the furthest went 0.7 Å."]}, {"upper_lead's_orientation": "turned by 180° about the normal from the given form's", "r²SCAN_energy_over_the_given_form_J_m2": 1.393, "r²SCAN_specific_resistance_fOhm_m2": 5.73, "r²SCAN_rigid_work_of_separation_J_m2": 1.74, "r²SCAN_relaxed_work_of_separation_J_m2": 1.36, "notes": ["The film is disordered, apart from any layering.", "The cut parts the whole film cleanly from the lower lead.", "As the halves relaxed, none of the film's 106 atoms moved by over 0.5 Å, and the furthest went 0.5 Å."]}], "bonds_and_charges_in_r²SCAN": {"TiN": {"its_atoms": {"Ti": {"atoms": 53, "mean_bader_charge_e": 1.75}, "N": {"atoms": 53, "mean_bader_charge_e": -1.69}}, "their_neighbours": {"N-N": {"shortest_A": 2.51}, "N-Ti": {"shortest_A": 1.87, "within_2.59_A": {"for_each_atom": 4.8, "mean_A": 2.09}}, "N-Cu": {"shortest_A": 1.97, "within_2.44_A": {"for_each_atom": 0.2, "mean_A": 2.08}}, "Ti-N": {"shortest_A": 1.87, "within_2.59_A": {"for_each_atom": 4.8, "mean_A": 2.09}}, "Ti-Ti": {"shortest_A": 2.63, "within_3.48_A": {"for_each_atom": 8.6, "mean_A": 3.05}}, "Ti-Cu": {"shortest_A": 2.41, "within_3.32_A": {"for_each_atom": 1.0, "mean_A": 2.87}}}, "the_leads'_atoms_that_it_touches_beyond_that_range": {"Cu": {"atoms": 28, "mean_bader_charge_e": -0.11}}}, "the leads' deeper relaxed planes": {"lower Cu": {"Cu": {"atoms": 28, "mean_bader_charge_e": 0.0}}, "upper Cu": {"Cu": {"atoms": 28, "mean_bader_charge_e": 0.0}}}, "net_bader_charge_e_per_nm2": {"lower Cu": -1.8, "TiN": 4.0, "upper Cu": -2.2}}, "notes": ["The film is partly ordered: in its most ordered slice of 16 heavy atoms, the strongest Bragg peak off the normal has 0.87 of a lattice's amplitude, against 0.71 for random places.", "Of its 53 N atoms, the lower lead bonds to 4 and the upper to 3.", "As the halves relaxed, 2 of the film's 106 atoms moved by over 0.5 Å, and the furthest went 0.7 Å.", "r²SCAN found moments of up to 0.3 μB in the upper half and 1.0 μB in the rigid upper half, counting the slab's far faces.", "PBEsol found moments of up to 0.6 μB in the rigid upper half, counting the slab's far faces.", "RPBE found moments of up to 0.9 μB in the rigid upper half, counting the slab's far faces."], "structure": {"about": "The relaxed slab. Its first 28 atoms and its next 28 are perfect crystal, which the lower and the upper lead continue.", "cell_A": [[8.7588, 0.0, 0.0], [2.1897, 8.8496, 0.0], [0.0, 0.0, 48.0]], "atoms_A": [["Cu", 5.839, 5.057, 8.564], ["Cu", 5.839, 7.585, 8.564], ["Cu", 3.65, 1.264, 8.564], ["Cu", 3.65, 3.793, 8.564], ["Cu", 3.65, 6.321, 8.564], ["Cu", 1.46, 0.0, 8.564], ["Cu", 1.46, 2.528, 8.564], ["Cu", 1.46, 5.057, 8.564], ["Cu", 10.219, 7.585, 8.564], ["Cu", 8.029, 1.264, 8.564], ["Cu", 8.029, 3.793, 8.564], ["Cu", 8.029, 6.321, 8.564], ["Cu", 5.839, 0.0, 8.564], ["Cu", 5.839, 2.528, 8.564], ["Cu", 5.109, 6.321, 6.5], ["Cu", 2.92, 0.0, 6.5], ["Cu", 2.92, 2.528, 6.5], ["Cu", 2.92, 5.057, 6.5], ["Cu", 2.92, 7.585, 6.5], ["Cu", 0.73, 1.264, 6.5], ["Cu", 9.489, 3.793, 6.5], ["Cu", 9.489, 6.321, 6.5], ["Cu", 7.299, 0.0, 6.5], ["Cu", 7.299, 2.528, 6.5], ["Cu", 7.299, 5.057, 6.5], ["Cu", 7.299, 7.585, 6.5], ["Cu", 5.109, 1.264, 6.5], ["Cu", 5.109, 3.793, 6.5], ["Cu", 5.906, 3.583, 38.353], ["Cu", 5.906, 1.055, 38.353], ["Cu", 8.096, 7.376, 38.353], ["Cu", 8.096, 4.848, 38.353], ["Cu", 8.096, 2.319, 38.353], ["Cu", 10.286, 8.64, 38.353], ["Cu", 1.527, 6.112, 38.353], ["Cu", 1.527, 3.583, 38.353], ["Cu", 1.527, 1.055, 38.353], ["Cu", 3.716, 7.376, 38.353], ["Cu", 3.716, 4.848, 38.353], ["Cu", 3.716, 2.319, 38.353], ["Cu", 5.906, 8.64, 38.353], ["Cu", 5.906, 6.112, 38.353], ["Cu", 5.176, 4.848, 40.417], ["Cu", 5.176, 2.319, 40.417], ["Cu", 7.366, 8.64, 40.417], ["Cu", 7.366, 6.112, 40.417], ["Cu", 7.366, 3.583, 40.417], ["Cu", 7.366, 1.055, 40.417], ["Cu", 9.556, 7.376, 40.417], ["Cu", 9.556, 4.848, 40.417], ["Cu", 0.797, 2.319, 40.417], ["Cu", 2.987, 8.64, 40.417], ["Cu", 2.987, 6.112, 40.417], ["Cu", 2.987, 3.583, 40.417], ["Cu", 2.987, 1.055, 40.417], ["Cu", 5.176, 7.376, 40.417], ["Cu", 7.971, 1.247, 14.906], ["Cu", 8.081, 3.867, 15.089], ["Cu", 8.129, 6.409, 14.841], ["Cu", 5.704, 0.005, 14.924], ["Cu", 5.813, 2.658, 14.72], ["Cu", 5.941, 5.183, 14.621], ["Cu", 5.766, 7.551, 15.32], ["Cu", 3.588, 1.204, 14.846], ["Cu", 3.552, 3.78, 14.783], ["Cu", 3.617, 6.35, 14.617], ["Cu", 1.47, 0.008, 14.574], ["Cu", 1.431, 2.548, 14.792], ["Cu", 1.504, 5.09, 14.541], ["Cu", 10.249, 7.571, 14.667], ["Cu", 7.317, 2.564, 12.823], ["Cu", 7.372, 5.058, 12.707], ["Cu", 7.286, 7.595, 12.779], ["Cu", 5.109, 1.287, 12.759], ["Cu", 5.104, 3.832, 12.662], ["Cu", 5.124, 6.365, 12.657], ["Cu", 2.965, -0.003, 12.694], ["Cu", 2.916, 2.507, 12.715], ["Cu", 2.951, 5.044, 12.595], ["Cu", 2.897, 7.604, 12.588], ["Cu", 0.69, 1.285, 12.674], ["Cu", 9.484, 3.779, 12.67], ["Cu", 9.481, 6.347, 12.613], ["Cu", 7.258, 0.036, 12.748], ["Cu", 6.582, 3.802, 10.647], ["Cu", 6.591, 6.333, 10.644], ["Cu", 4.397, 0.02, 10.648], ["Cu", 4.38, 2.534, 10.633], ["Cu", 4.402, 5.072, 10.59], ["Cu", 4.392, 7.605, 10.609], ["Cu", 2.185, 1.262, 10.635], ["Cu", 2.191, 3.778, 10.613], ["Cu", 2.192, 6.323, 10.584], ["Cu", 8.736, 0.022, 10.605], ["Cu", 8.742, 2.541, 10.631], ["Cu", 8.767, 5.06, 10.599], ["Cu", 8.752, 7.617, 10.633], ["Cu", 6.569, 1.295, 10.663], ["Cu", 10.222, 8.603, 32.277], ["Cu", 10.188, 6.127, 32.162], ["Cu", 1.488, 3.611, 31.929], ["Cu", 1.493, 0.973, 31.983], ["Cu", 3.682, 7.373, 32.158], ["Cu", 3.624, 4.914, 32.198], ["Cu", 3.7, 2.363, 32.064], ["Cu", 5.987, 8.667, 32.249], ["Cu", 5.987, 6.083, 31.994], ["Cu", 5.958, 3.538, 32.07], ["Cu", 5.986, 1.017, 32.383], ["Cu", 8.065, 7.397, 32.431], ["Cu", 8.101, 4.822, 32.044], ["Cu", 8.095, 2.269, 31.98], ["Cu", 7.397, 1.061, 34.331], ["Cu", 9.562, 7.363, 34.342], ["Cu", 9.532, 4.826, 34.198], ["Cu", 0.791, 2.315, 34.081], ["Cu", 3.015, 8.636, 34.195], ["Cu", 2.959, 6.125, 34.253], ["Cu", 2.95, 3.594, 34.153], ["Cu", 2.962, 1.081, 34.165], ["Cu", 5.184, 7.349, 34.212], ["Cu", 5.157, 4.83, 34.169], ["Cu", 5.139, 2.344, 34.231], ["Cu", 7.349, 8.653, 34.382], ["Cu", 7.321, 6.043, 34.25], ["Cu", 7.36, 3.546, 34.172], ["Cu", 6.618, 2.33, 36.302], ["Cu", 8.834, 8.643, 36.35], ["Cu", 8.811, 6.089, 36.305], ["Cu", 8.822, 3.566, 36.255], ["Cu", 8.859, 1.06, 36.288], ["Cu", 2.275, 7.39, 36.322], ["Cu", 2.244, 4.849, 36.283], ["Cu", 2.244, 2.334, 36.247], ["Cu", 4.463, 8.647, 36.272], ["Cu", 4.445, 6.105, 36.282], ["Cu", 4.42, 3.595, 36.28], ["Cu", 4.42, 1.081, 36.315], ["Cu", 6.626, 7.357, 36.321], ["Cu", 6.619, 4.821, 36.282], ["Ti", 4.257, 8.27, 21.126], ["Ti", 4.485, 5.351, 27.09], ["Ti", 8.44, 4.093, 19.246], ["Ti", 1.877, 7.226, 19.565], ["Ti", 5.081, 7.729, 29.726], ["Ti", 5.583, 2.613, 27.373], ["Ti", 5.019, 6.339, 19.196], ["Ti", 2.524, 4.669, 20.053], ["Ti", 1.506, 1.824, 19.764], ["N", 6.822, 1.596, 28.884], ["Ti", 8.603, 3.277, 24.861], ["Ti", 2.905, 6.12, 22.498], ["Ti", 6.549, 7.931, 25.979], ["Ti", 9.914, 6.68, 25.306], ["N", 6.726, 5.301, 19.299], ["Ti", 7.62, 1.046, 19.847], ["Ti", 8.351, 0.209, 29.74], ["N", 3.573, 6.368, 20.65], ["N", 6.466, 0.724, 21.442], ["Ti", 8.635, 8.571, 27.774], ["Ti", 8.93, 5.036, 22.073], ["N", 9.629, 6.352, 23.351], ["N", 2.907, 4.945, 28.449], ["Ti", 1.427, 5.056, 17.005], ["Ti", 3.337, 0.449, 23.476], ["N", 8.043, 0.627, 16.826], ["N", 7.425, 6.61, 21.992], ["Ti", 5.6, 3.522, 19.249], ["Ti", 3.305, 1.789, 25.829], ["Ti", 7.065, 5.803, 17.191], ["N", 7.044, 3.038, 26.078], ["N", 4.494, 6.191, 30.72], ["N", 1.546, 0.33, 29.796], ["N", 4.73, 1.657, 18.639], ["Ti", 1.359, 2.466, 22.371], ["Ti", 6.085, 1.787, 17.134], ["N", 8.691, 2.788, 20.874], ["Ti", 8.074, 6.909, 30.055], ["N", 7.359, 4.327, 23.326], ["Ti", 3.298, 8.304, 16.975], ["N", 7.239, 8.338, 24.122], ["N", 2.818, 1.871, 27.79], ["N", 4.852, 3.194, 16.384], ["N", 5.985, 5.876, 25.676], ["Ti", 1.7, 0.304, 27.396], ["N", 9.793, 4.574, 25.649], ["Ti", 2.477, 6.88, 27.878], ["N", 9.478, 5.658, 20.19], ["Ti", 1.906, 3.596, 27.198], ["Ti", 6.284, 1.107, 24.961], ["N", 8.575, 1.849, 23.45], ["Ti", 7.772, 6.869, 20.064], ["Ti", 9.914, 4.976, 29.511], ["Ti", 7.062, 2.528, 22.292], ["N", 4.028, 2.548, 30.082], ["N", 8.515, -0.005, 27.619], ["N", 9.881, 8.58, 24.681], ["N", 2.181, 4.24, 22.115], ["N", 2.054, 1.06, 17.741], ["N", 5.112, 0.831, 26.563], ["Ti", 7.399, 5.09, 27.026], ["Ti", 4.376, 4.459, 29.751], ["Ti", 8.741, 8.164, 22.853], ["Ti", 5.973, 5.164, 21.955], ["N", 1.555, 3.513, 18.573], ["Ti", 7.417, 3.585, 29.569], ["Ti", 9.157, 7.903, 17.218], ["N", 5.424, 2.231, 23.686], ["N", 9.85, 7.163, 29.322], ["Ti", 5.75, 4.037, 24.686], ["Ti", 4.469, 5.153, 16.759], ["N", 3.875, 7.993, 23.059], ["Ti", 9.044, 2.277, 17.26], ["N", 5.103, 7.05, 17.315], ["N", 5.955, 8.076, 19.903], ["Ti", 4.417, 6.768, 24.623], ["N", 4.11, 3.632, 26.087], ["Ti", 3.28, 2.738, 17.617], ["N", 8.273, 6.891, 26.398], ["N", 8.379, 4.401, 17.072], ["Ti", 5.304, 1.176, 30.073], ["N", 5.383, 3.339, 21.114], ["Ti", 7.494, 6.234, 24.126], ["N", 3.031, 6.285, 25.898], ["N", 2.074, 6.831, 17.675], ["N", 9.324, 3.199, 28.712], ["N", 7.288, 2.54, 18.506], ["Ti", 5.941, 8.779, 18.02], ["N", 4.473, 7.317, 27.94], ["N", 5.769, 4.402, 28.365], ["Ti", 4.02, 3.115, 22.529], ["Ti", 2.782, 4.301, 24.64], ["N", 2.702, 2.32, 23.979], ["Ti", 8.263, 2.014, 27.42], ["N", 8.003, 5.354, 28.986], ["N", 8.931, 8.236, 19.136], ["Ti", 0.668, 0.514, 24.558], ["N", 7.05, 8.29, 29.206], ["N", 4.405, 5.025, 23.379], ["Ti", 2.167, 2.134, 29.604], ["N", 0.95, 1.88, 26.023], ["N", 4.03, 4.566, 18.6], ["Ti", 4.634, 0.979, 20.516], ["N", 2.907, 1.411, 21.464], ["N", 4.752, 8.698, 25.425], ["N", 0.56, 0.095, 20.104]]}, "run_times": ["r²SCAN relaxation of a bulk crystal, in our DFT code (1 atoms): 4 s on 8 vCPUs (AMD EPYC).", "r²SCAN relaxation of the bulk crystals on their common plane lattice, in our DFT code (1 atoms): 8 s on 8 vCPUs (AMD EPYC).", "melting and quenching of the film with the learned potentials PET-MAD-XS and PET-MAD (246 atoms): 1,942 s on 16 vCPUs (Intel Xeon).", "r²SCAN relaxation of the stack, in our DFT code, 3 runs (246 atoms): 59 to 120 s each on one H200.", "r²SCAN single point, in our DFT code, 25 runs (56 to 246 atoms): 37 to 393 s each on one H200.", "search for the weakest rigid cut with the learned potentials PET-MAD-XS and PET-MAD, 3 runs (246 atoms): 237 to 255 s each on 16 vCPUs (AMD EPYC).", "r²SCAN relaxation of one of the parted halves, in our DFT code, 8 runs (70 to 176 atoms): 11 to 68 s each on one H200.", "PBEsol relaxation of a bulk crystal, in our DFT code (1 atoms): 6 s on 8 vCPUs (AMD EPYC).", "PBEsol single point, in our DFT code, 7 runs (70 to 246 atoms): 23 to 97 s each on one H200.", "RPBE relaxation of a bulk crystal, in our DFT code (1 atoms): 6 s on 8 vCPUs (AMD EPYC).", "RPBE single point, in our DFT code, 7 runs (70 to 246 atoms): 21 to 111 s each on one H200.", "r²SCAN transmission in our DFT code, 3 runs (386 atoms): 191 to 204 s each on one H200.", "PBEsol transmission in our DFT code (386 atoms): 164 s on one H200.", "LAK transmission in our DFT code (386 atoms): 246 s on one H200."]}